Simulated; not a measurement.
{"formula": "Mg6ZrS8", "space_group": "Fm-3m", "property": "elastic stiffness", "method": {"name": "r²SCAN, from the stresses under strains of about 1% with the atoms relaxed, at 0 K", "program": "dft", "known_error": "In our tests of r²SCAN on semiconductors and insulators without moments, the bulk modulus was typically 6% from the measured one (167 crystals), and the shear modulus 4%, mostly too high (57)."}, "notes": ["The constants are the independent ones, in Voigt's notation.", "The first three moduli are a polycrystal's, as Hill's means of Reuss's and Voigt's bounds, and they give the sound speeds and the Debye temperature. The hydrostatic bulk modulus is a single crystal's, in the limit of zero pressure. The minimum conductivity is Cahill's estimate of what vibrations alone would carry in the same solid fully disordered, at high temperature, and isn't the crystal's.", "An elastically stable crystal can still have unstable vibrations.", "The remaining notes are on the crystal's structure and ground state.", "The gap in r²SCAN is typically 20 to 30% too narrow, by our tests."], "values": {"bulk_modulus_GPa": 68.1, "shear_modulus_GPa": 46.1, "young_modulus_GPa": 113, "poisson_ratio": 0.22, "elastically_stable": true, "elastic_constants_GPa": {"C11": 124, "C12": 40.1, "C44": 49.0}, "density_g_per_cm3": 2.88, "hydrostatic_bulk_modulus_GPa": 68.1, "bulk_modulus_bounds_GPa": [68.1, 68.1], "shear_modulus_bounds_GPa": [46.0, 46.2], "universal_anisotropy_index": 0.02, "bulk_over_shear_modulus": 1.48, "young_moduli_along_x_y_z_GPa": [105, 105, 105], "linear_compressibilities_along_x_y_z_per_TPa": [4.89, 4.89, 4.89], "longitudinal_sound_speed_km_per_s": 6.71, "transverse_sound_speed_km_per_s": 4.0, "mean_sound_speed_km_per_s": 4.43, "debye_temperature_K": 494, "minimum_lattice_thermal_conductivity_W_per_m_K": 1.2}, "structure": {"cell": {"a": 10.441}, "sites": [["Mg", "24d", 0, 0.25, 0.25], ["Zr", "4a", 0, 0, 0], ["S", "8c", 0.25, 0.25, 0.25], ["S", "24e", 0.2457, 0, 0]], "relaxed_in": "r²SCAN", "starting_structure": "a calculated one, made by putting other elements into a structure from the Materials Project or the Crystallography Open Database and relaxing it with the learned potential PET-OMat"}, "ground_state": {"method": "r²SCAN", "program": "dft", "energy_above_hull_meV_per_atom": 17, "magnetic_order": "none"}, "run_times": {"this_property": ["r²SCAN relaxation in a fixed cell for the elastic constants, 2 runs (15 atoms, 4×4×4 k-mesh, 3 steps): 9 s each on 16 vCPUs (AMD EPYC).", "r²SCAN relaxation in a fixed cell for the elastic constants (15 atoms, 4×4×4 k-mesh, 2 steps): 10 s on 4 vCPUs (AMD EPYC).", "Together these used 5.5 vCPU-minutes."]}}